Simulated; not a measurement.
{"formula": "Cd3O2S", "space_group": "Cc", "property": "spontaneous polarisation and its reversal", "method": {"name": "r²SCAN, by the Berry phase along a path from a relaxed non-polar structure, at 0 K", "program": "The DFT code, with our own scripts for that structure, the path, the branch and the barrier", "known_error": "The error of these figures isn't known, since our tests against measurement counted no such run."}, "notes": ["Of six far references that were found, DFT was given only the two that a learned potential, PET-OMat, chose after relaxing each itself. No value here is the potential's.", "References were sought only in the crystal's primitive cell. An antipolar order that needs a larger cell wasn't tried, and could lie far lower, even below the crystal.", "The search can miss a real ferroelectric, as in our tests it did NaNO₂, which reverses by turning its groups.", "The remaining notes are on the crystal's structure and ground state.", "The gap of an oxide of Zn, Cd, In or tetravalent Sn in r²SCAN is often half the real one."], "caution": "Some of these results are doubtful; see the notes after them.", "structure": {"cell": {"a": 6.493, "b": 11.371, "c": 6.449, "beta": 108.76}, "sites": [["Cd", "4a", 0, 0.0804, 0], ["Cd", "4a", 0.0561, 0.2263, 0.5059], ["Cd", "4a", 0.0568, 0.3956, 0.0427], ["O", "4a", 0.4116, 0.2587, 0.6427], ["O", "4a", 0.4101, 0.4185, 0.1387], ["S", "4a", 0.4112, 0.0903, 0.1324]], "relaxed_in": "r²SCAN", "starting_structure": "a calculated one from the Alexandria database"}, "values": {"spontaneous_polarisation_μC_per_cm2": null, "switching_barrier_upper_bound_meV_per_atom": null, "polar_well_depth_upper_bound_meV_per_atom": null, "ideal_switching_field_upper_bound_MV_per_cm": null}, "ground_state": {"method": "r²SCAN", "program": "dft", "energy_above_hull_meV_per_atom": 88, "magnetic_order": "none"}, "notes_on_the_results": {"notes": ["This run failed a check, so its figures are only in these notes, as calculated, and aren't given as values. The route that was found is so long and so high that it says little of the crystal's own polarisation.", "The polarisation came out as 64.3 μC/cm², along [−0.33 0 −1]. The polarisation is the change from the reference, a non-polar structure halfway to the reversed crystal, on the one branch that the Berry phase follows over 10 points of a path from there to the crystal, which are interpolated and not relaxed. It is the charge that this route carries, and one that moves other atoms, or turns whole molecules, can give another size or the opposite sign.", "Relaxed with its symmetry held, the reference has space group C2/c, and came out 221 meV per atom above the crystal.", "With its own axes and origin, it has a = 6.793 Å, b = 13.712 Å, c = 5.473 Å and beta = 114.35°, with Cd at 4e (0, 0.0647, 0.25), Cd at 8f (0.2331, 0.1972, 0.756), O at 4e (0, 0.2145, 0.25), O at 4e (0, 0.9163, 0.25) and S at 4e (0, 0.6434, 0.25).", "From the reference to the crystal, the crystal's sites move along the polarisation by Cd1 +0.85, Cd2 +0.86, Cd3 +0.57, O1 −0.01, O2 +0.01 and S +0.05 Å, measured from the mean of the O atoms. The largest shift in any direction is 1.34 Å, of Cd.", "Barrier to reversal: at most 237 meV per atom, at 65% of the way from the crystal to the reference. The points between the two are interpolated and not relaxed, so the hump may be far smaller or absent on a better path, and another route could be easier. Without the hump, the barrier would be the reference's own height.", "Ideal switching field: at most 165 MV/cm, from the path's steepest slope of the energy against the polarisation, with the whole crystal turning over at once. Real crystals switch at far lower fields, by moving the walls between domains, if they don't break down first.", "The path has a gap at every point that was calculated, and the reference's is 0.47 eV.", "Another reference, in space group Immm, lies 30.0 meV per atom above the crystal, so the polar well is at most that deep. It gives no firm polarisation, since it has no gap, or one under 0.15 eV, in r²SCAN (whose gaps are usually too narrow). Followed across the little gap that is left, its path gives a polarisation of 69.4 μC/cm² along [0.01 0 1] and a barrier of at most 133 meV per atom, which are too unsure to be given as values.", "The search found only far references, which take a large shear, or a shift of over 1.2 Å for some atom or 0.56 Å as a root mean square. A real crystal may well not switch by so long a route."]}, "run_times": {"this_property": ["The learned potential PET-OMat, screening of polarisation-switching paths (12 atoms, 6 paths): 33 s on 4 vCPUs (AMD EPYC).", "r²SCAN relaxation, 5 runs (12 atoms): from 10 s (5×5×5 k-mesh, 2 steps) to 24 s (100 k-points, 11 steps) on 16 vCPUs (AMD EPYC), summing to 83 s.", "r²SCAN single point, 2 runs: 15 s (6 atoms, 432 k-points) and 27 s (12 atoms, 162 k-points) on 4 vCPUs (AMD EPYC).", "r²SCAN single point with band energies, 2 runs: 11 s (6 atoms, 240 k-points, bands at 698 k-points) and 14 s (12 atoms, 96 k-points, bands at 180 k-points) on 16 vCPUs (AMD EPYC).", "r²SCAN single point with band energies, 2 runs: 10 s (6 atoms, 240 k-points, bands at 30 k-points) and 12 s (12 atoms, 96 k-points, bands at 5 k-points) on 4 vCPUs (AMD EPYC).", "r²SCAN single point with Berry-phase polarisation, 20 runs (12 atoms): from 12 s to 28 s (both of those: 6×6×6 k-mesh) on 16 vCPUs, summing to 5.8 min.", "r²SCAN single point with Berry-phase polarisation (12 atoms, 6×6×6 k-mesh): 38 s on 4 vCPUs (AMD EPYC).", "Together these used 2.2 vCPU-hours."]}}